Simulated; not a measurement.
{"material": "amorphous Si₂₁S₅₈Se₂₁", "family": "infrared chalcogenide glasses", "design": {"base": "S", "second": "Si", "second_percent": 21, "third": "Se", "third_percent": 21, "fourth": null, "fourth_percent": 0}, "nominal_atomic_percent": {"S": 58.0, "Se": 21.0, "Si": 21.0}, "method": "One cell of this glass, which learned potentials quenched from the melt and DFT then relaxed. One cell's values scatter about the glass's. The melts were cooled under a load, which was chosen to bring six trial glasses near their measured densities. So fast a quench leaves more disorder than a real glass has, and the composition may really crystallise or unmix. VASP then calculated the cells in r²SCAN+rVV10 at one k-point, without spin. A learned potential proposes how the ions follow a strain or a field, and directions in which it slides are pinned. That can leave one cell's modulus a fifth too high. The moduli are Voigt's averages, an upper bound. Neighbours are counted within 0.4 Å of the sum of their covalent radii but not across four-membered rings, and their means are over the atoms. The mean bond length averages each kind of bond's median. The formation energy is from the elements' crystals and molecules, with no correction. The electrons' responses are plain r²SCAN's. The spectrum is of independent electrons on a finer mesh, with the empty bands raised by HSE06's shift. Tauc's line is fitted where α is 100,000 to 400,000 per cm. The index is at 1550 nm, from that spectrum alone. The index leaves out the defects' absorption, below the Tauc gap or under 0.25 eV in r²SCAN. A nearly gapless cell's index can be a fifth from the others'.", "check_against_measurements": {"summary": "Against measurements on chalcogenide films and glasses, this method's mean error, and its root-mean-square error in a change, were: density 3% low and 4% (32 cases, and 1 with no value); Young's modulus 14% low and 20% (32 cases); index 7% high and 11% (18 cases); dielectric constant κ 4% high and 24% (8 cases, and 2 with no value); Tauc gap 22% low and 29% (27 cases). Over amorphous materials of all sorts, they were 1% high and 2% for 50 bond lengths, and 1% high and 13% for 53 coordination numbers. Between like materials the Tauc gap did no better than predicting no change. There were too few cases to judge dielectric constant κ. No formation energy or thermal conductivity was compared.", "properties": {"density": {"bar": "met", "least_change_taken_as_resolved": "10%"}, "Young's modulus": {"bar": "missed, with an error in a change of 20%, against a bar of 13% and 44% for predicting no change", "least_change_taken_as_resolved": "22%"}, "refractive index": {"bar": "missed, with an error in a change of 11%, against a bar of 3.5% and 22% for predicting no change", "least_change_taken_as_resolved": "13%"}, "mean bond length": {"bar": "missed, with an error in a change of 2.7% among films, against a bar of 2% and 22% for predicting no change", "least_change_taken_as_resolved": "4%"}, "mean coordination number": {"bar": "missed, with an error in a change of 13% (15% among films), against a bar of 10% and 69% for predicting no change", "least_change_taken_as_resolved": "17%"}}, "failed": {"Tauc gap, between like materials": "an error in a change of 29%, against a bar of 9% and 24% for predicting no change"}}, "atoms_in_the_cell": {"S": 58, "Se": 21, "Si": 21}, "density_g_per_cm3": 2.305, "youngs_modulus_gpa": 8.838, "mean_coordination": 2.42, "mean_bond_length_angstrom": 2.167, "formation_energy_ev_per_atom": -0.335, "static_dielectric_constant": 4.907, "refractive_index": 1.953, "tauc_gap_ev": 2.315, "bulk_modulus_gpa": 6.096, "shear_modulus_gpa": 3.511, "electronic_dielectric_constant": 3.912, "hse06_gap_between_levels_at_gamma_ev": 2.486, "failures": [], "structure_from_the_learned_potential": {"cubic_cell_side_angstrom": 14.314, "positions_angstrom": {"S": [[8.213, 0.218, 12.965], [10.368, 6.321, 12.096], [12.44, 5.43, 6.669], [7.709, 0.081, 5.091], [1.058, 3.382, 3.31], [1.973, 12.272, 1.556], [8.687, 2.156, 8.096], [4.586, 5.133, 4.068], [4.756, 9.825, 9.807], [13.852, 5.93, 12.818], [5.346, 11.821, 7.397], [2.422, 10.335, 0.888], [9.656, 10.118, 2.444], [0.702, 11.834, 8.246], [13.643, 2.299, 2.846], [12.998, 7.467, 10.136], [8.62, 3.273, 0.207], [1.738, 11.127, 4.922], [6.537, 9.217, 2.072], [5.589, 0.849, 10.744], [12.223, 4.029, 10.299], [1.104, 4.466, 10.075], [5.371, 2.433, 6.235], [5.185, 2.437, 13.943], [11.475, 13.857, 11.632], [1.759, 8.594, 6.976], [4.624, 4.518, 11.147], [8.458, 8.964, 13.515], [4.13, 5.485, 7.273], [11.937, 4.412, 0.832], [7.36, 12.671, 1.942], [11.942, 8.681, 13.676], [6.786, 11.114, 11.994], [2.171, 4.201, 13.771], [5.778, 1.342, 2.803], [13.567, 6.639, 5.51], [6.162, 10.181, 8.394], [12.931, 10.315, 6.261], [7.619, 10.944, 5.046], [4.392, 13.447, 13.669], [3.932, 6.471, 11.187], [10.898, 13.425, 3.361], [1.792, 1.035, 0.696], [3.26, 5.982, 5.445], [13.546, 13.807, 5.842], [12.771, 14.242, 0.588], [2.006, 2.382, 4.755], [1.853, 7.91, 3.411], [10.35, 12.771, 6.64], [13.879, 2.233, 12.568], [2.641, 1.381, 11.625], [7.854, 4.312, 12.915], [14.107, 1.245, 9.133], [11.501, 12.768, 8.388], [10.249, 11.963, 13.977], [7.707, 3.781, 4.423], [5.056, 11.48, 11.04], [6.154, 5.883, 6.982]], "Se": [[1.46, 3.388, 6.72], [10.823, 2.39, 7.669], [13.769, 11.295, 13.076], [4.488, 12.743, 4.215], [10.88, 1.928, 5.364], [12.798, 12.858, 2.311], [5.485, 7.368, 12.457], [0.862, 9.133, 1.825], [10.744, 2.882, 14.105], [12.167, 7.297, 3.873], [9.465, 6.71, 1.44], [8.482, 0.187, 9.187], [10.947, 7.013, 7.249], [8.454, 3.316, 11.009], [5.002, 6.069, 0.092], [1.059, 12.831, 12.251], [10.096, 7.159, 5.107], [4.803, 8.973, 5.04], [12.003, 3.741, 2.946], [8.566, 11.71, 10.692], [1.764, 1.605, 8.179]], "Si": [[5.497, 11.101, 5.405], [5.971, 4.343, 5.514], [12.112, 12.846, 13.425], [7.714, 10.812, 2.934], [2.267, 13.451, 14.122], [6.703, 1.889, 4.652], [2.546, 9.167, 5.034], [10.062, 7.606, 13.734], [7.671, 1.152, 11.115], [11.5, 14.054, 5.323], [4.508, 0.959, 12.57], [6.402, 13.746, 3.504], [8.458, 8.746, 1.328], [1.578, 2.215, 13.264], [13.7, 5.527, 10.731], [4.249, 4.222, 13.244], [14.006, 2.873, 10.512], [9.585, 13.051, 12.267], [13.18, 12.212, 7.229], [0.706, 10.397, 6.657], [12.312, 7.224, 12.188]]}}, "structure_relaxed_by_dft": {"cubic_cell_side_angstrom": 14.358, "positions_angstrom": {"S": [[8.213, 0.231, 13.026], [10.388, 6.227, 12.317], [12.308, 5.386, 6.47], [7.721, 0.156, 5.15], [1.13, 3.366, 3.254], [1.961, 12.213, 1.506], [8.707, 2.15, 8.138], [4.768, 5.339, 4.117], [5.101, 9.737, 9.701], [13.897, 5.872, 12.968], [5.53, 12.013, 7.44], [2.406, 10.298, 0.772], [9.643, 10.155, 2.45], [0.75, 11.878, 8.118], [13.718, 2.334, 2.853], [12.97, 7.47, 10.357], [8.543, 3.227, 0.245], [1.785, 11.087, 4.815], [6.489, 9.393, 2.067], [5.606, 0.654, 10.722], [12.213, 4.03, 10.4], [1.042, 4.487, 10.131], [5.405, 2.57, 6.274], [5.194, 2.291, 13.878], [11.489, 13.89, 11.701], [1.666, 8.583, 6.885], [4.619, 4.408, 11.137], [8.483, 8.96, 13.587], [4.23, 5.667, 7.319], [11.881, 4.415, 0.864], [7.44, 12.826, 1.983], [11.942, 8.581, 13.931], [6.842, 11.125, 12.067], [2.176, 4.093, 13.768], [5.792, 1.426, 2.866], [13.379, 6.743, 5.368], [6.469, 10.405, 8.356], [12.961, 10.428, 6.143], [7.668, 11.062, 5.046], [4.325, 13.352, 13.599], [4.017, 6.384, 11.158], [10.924, 13.539, 3.379], [1.818, 0.966, 0.65], [3.358, 6.083, 5.448], [13.602, 13.922, 5.797], [12.824, 14.298, 0.606], [2.085, 2.441, 4.737], [2.202, 7.908, 3.315], [10.417, 12.911, 6.672], [13.899, 2.194, 12.582], [2.604, 1.286, 11.592], [7.829, 4.263, 12.993], [14.138, 1.293, 9.096], [11.611, 12.856, 8.377], [10.246, 12.042, 14.08], [7.807, 3.836, 4.476], [5.129, 11.326, 11.053], [6.245, 5.972, 7.069]], "Se": [[1.561, 3.45, 6.709], [10.827, 2.475, 7.734], [13.718, 11.292, 13.18], [4.535, 12.808, 4.195], [10.957, 2.039, 5.421], [12.813, 12.926, 2.338], [5.554, 7.224, 12.477], [0.975, 9.034, 1.835], [10.677, 2.809, 14.308], [11.961, 7.321, 3.822], [9.286, 6.711, 1.549], [8.547, 0.167, 9.219], [10.9, 6.947, 7.249], [8.392, 3.28, 11.063], [4.922, 5.971, 0.048], [0.96, 12.794, 12.298], [9.946, 7.526, 5.233], [4.896, 9.077, 5.269], [12.122, 3.842, 2.982], [8.603, 11.79, 10.767], [1.789, 1.716, 8.214]], "Si": [[5.564, 11.233, 5.458], [6.086, 4.448, 5.567], [12.111, 12.896, 13.511], [7.731, 10.927, 2.931], [2.227, 13.414, 14.128], [6.741, 1.981, 4.704], [2.632, 9.155, 5.032], [10.032, 7.552, 13.905], [7.658, 1.097, 11.144], [11.554, 14.2, 5.334], [4.475, 0.831, 12.511], [6.447, 13.874, 3.539], [8.394, 8.801, 1.357], [1.557, 2.119, 13.243], [13.693, 5.521, 10.875], [4.241, 4.096, 13.229], [14.005, 2.881, 10.525], [9.602, 13.122, 12.36], [13.248, 12.289, 7.152], [0.696, 10.429, 6.541], [12.322, 7.158, 12.412]]}}, "run_times": ["melt and quench on a learned NEP in LAMMPS, and an anneal on PET-MAD-S 1.6, 6 runs (100 atoms): 685 to 1,274 s each on 4 vCPUs (AMD EPYC, Intel Xeon).", "r²SCAN+rVV10 relaxation in VASP, 6 runs (100 atoms): 217 to 918 s each on 16 vCPUs (AMD EPYC, Intel Xeon).", "r²SCAN response to a field in VASP, 4 runs (100 atoms): 801 to 1,768 s each on 16 vCPUs (AMD EPYC, Intel Xeon).", "r²SCAN+rVV10 force constants in VASP, 4 runs (100 atoms): 435 to 856 s each on 16 vCPUs (AMD EPYC, Intel Xeon).", "r²SCAN+rVV10 elastic constants in VASP, 5 runs (100 atoms): 698 to 1,050 s each on 16 vCPUs (AMD EPYC, Intel Xeon).", "HSE06 levels in VASP, 4 runs (100 atoms): 144 to 190 s each on 16 vCPUs (AMD EPYC, Intel Xeon).", "r²SCAN optical spectrum in VASP, 4 runs (100 atoms): 377 to 925 s each on 16 vCPUs (AMD EPYC, Intel Xeon).", "r²SCAN+rVV10 elastic constants in VASP, with no result: 759 s on 16 vCPUs (Intel Xeon)."]}